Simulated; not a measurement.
{"formula": "Al2SbAs", "space_group": "I-42d", "property": "point defect", "of": {"defect": "O on As's site"}, "method": {"name": "HSE06 supercell at one k-point, with the atoms held where r²SCAN+rVV10 left them after a search in PBEsol, and corrected for its size", "program": "VASP 6.6.1, with our DFT code for the band gap and the permittivities, and pydefect 0.10.1 for the correction", "known_error": "Twenty donors' levels were 0.13 eV from measured ones on average, but the eight deeper than 0.1 eV were 0.3 off and the worst 1.2."}, "notes": ["Charges from +1 to −1 were calculated, in a supercell of 48 atoms whose images lie 11.1 Å apart. There, at one mean-value k-point, away from Γ, VASP relaxed eight defect structures with PBEsol, and then, with r²SCAN+rVV10, the best at each charge that the defect held. A relaxation stops, often at its first step in the second functional, once it is predicted to gain under 4 meV more in the first or 8 meV in the second, and that gain is counted. One that runs out of steps may have up to 50 meV left. The size correction (after Kumagai and Oba) uses a static permittivity of 11.0 to 11.1 by axis.", "Only the nearest neighbours are listed, so longer bonds may be left out.", "The remaining notes are on the crystal's structure and ground state.", "The gap in r²SCAN+rVV10 is typically 20 to 30% too narrow, by our tests.", "With spin–orbit coupling a gap in r²SCAN+rVV10 is usually too narrow, so it needn't be nearer the real one than the gap without."], "structure": {"cell": {"a": 5.914, "c": 11.784}, "sites": [["Al", "8d", 0.2763, 0.25, 0.125], ["Sb", "4a", 0, 0, 0], ["As", "4b", 0, 0, 0.5]], "relaxed_in": "r²SCAN+rVV10", "starting_structure": "a calculated one from the Alexandria database"}, "values": {"host_band_gap_eV": 1.83, "stable_charges": [1, -1], "transition_levels": [{"charges": "+1/-1", "above_valence_band_eV": 0.99, "below_conduction_band_eV": 0.84}]}, "ground_state": {"method": "r²SCAN+rVV10", "program": "our DFT code", "energy_above_hull_meV_per_atom": 18, "magnetic_order": "none"}, "notes_on_the_results": {"notes": ["VASP then ran HSE06 on three of the defect's structures and on the perfect cell, with the atoms held. Those are the states that were stable in r²SCAN or might become so, and the hybrid hasn't tested any other charge. The valence-band top is the perfect cell's highest level, moved by r²SCAN's step from its k-point to the true top, and the gap of 1.8 eV is HSE06's by our DFT code. These values leave out spin–orbit coupling, which narrows the ground state's gap by 0.14 eV.", "As the Fermi level rises through the gap, the defect's charge goes from +1 to −1. (+1/−1) lies 0.99 eV above the valence-band top and 0.84 eV below the conduction-band bottom. It takes more than one electron at once (negative U), and there the charge 0 lies 0.10 eV higher.", "Counting from the valence-band top, the study from r²SCAN+rVV10's energies, in the same gap, has (+1/−1) at 0.90 eV.", "At a charge of +1, it has 3 Al at 1.92 Å, where As had 4 Al at 2.47 Å (of which 1 Al is now 3.67 Å away), and lies 0.6 Å off the site. At a charge of −1, it has 3 Al at 1.84 to 2.00 Å, where As had 4 Al at 2.47 Å (of which 1 Al is now 3.22 Å away), and lies 0.9 Å off the site, and one Al atom has moved 1.0 Å towards the defect's site."]}, "run_times": {"this_property": ["Our DFT code, r²SCAN single point, 2 runs (8 atoms): 6 s (75 k-points) and 6 s (200 k-points) on 4 vCPUs.", "Our DFT code, r²SCAN single point with band energies, 3 runs (8 atoms): from 7 s (75 k-points, bands at 49 k-points) to 8 s (5×5×5 k-mesh, bands at 4 k-points) on 4 vCPUs, summing to 22 s.", "Our DFT code, HSE06 single point with band energies (8 atoms, 75 k-points, bands at 2 k-points): 37 s on 16 vCPUs (AMD EPYC).", "Our DFT code, r²SCAN DFPT Γ-point phonons, permittivity and Born charges with their ground state (8 atoms, 75 k-points, 7×7×7 k-mesh for the density and further k-points of its own for the field's response): 34 s on 16 vCPUs (AMD EPYC).", "pydefect, finite-size charge corrections, 9 runs: 2 to 4 s each on 4 vCPUs (AMD EPYC), summing to 25 s.", "Its runs, timed or not, include those on the perfect crystal, and the semilocal search for the defect's structures."]}}